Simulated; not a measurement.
{"material": "amorphous SiO₂/largely crystalline HfO₂ with an oxide layer of 75% Zr and 25% Pm", "family": "dipole layers between amorphous silica and largely crystalline hafnia", "design": {"dopant": "Zr", "codopant": "Pm", "share": 25}, "added_cations_1e14_per_cm2": {"Pm": 1.81, "Zr": 5.44}, "method": "Learned potentials made this structure. NEP89 quenched the two films, and PET-MAD relaxed them, and then, with every mass set to 25 u, melted the middle of the stack at 5000 K, held it at 3200 K for 4.5 ps, cooled it to 1400 K in 9 ps and then to 100 K, and relaxed it. r²SCAN in our DFT code at 500 eV (PAW, Γ point, dipole correction) then relaxed it for up to 12 steps, towards 0.12 eV/Å. Atoms tagged 0 stayed where the potentials put them, and those tagged 2 moved as one body. The undoped stacks' and crystalline oxides' values were calculated beforehand in our DFT code, with the same PAW files. A threshold shift is the vacuum step of a blank, which is the same stack with a layer of HfO₂, less this stack's. The learned potential is poor for open 4f shells, so it melted La in place of Pm, and only the DFT relaxation tells the two apart. There Pm is trivalent, with its 4f electrons held in the core, so their levels are left out of the gap.", "check_against_measurements": "This method missed its check: for six elements, differences between mean shifts were 0.32 V off, where 0.25 was allowed and predicting no change gives 0.44. That supports a large change's direction, and not its size. The other quantities are unchecked. No measured shift was compared for Pm. No measured shift was compared for Zr.", "limits": "There is no silicon channel, gate metal or fixed charge, and the layer was put at the interface by hand. The potentials have no explicit long-range electrostatics. PET-MAD's energies favour large dipoles more than r²SCAN's do, so it probably exaggerates differences between layers. The slab's free faces can set its gap. The melt's height is fixed by an assumed volume for each oxide, which the added thickness mostly repeats.", "note": "This is one small glass. Its step scatters from glass to glass by 0.6 to 1.2 V, depending on the layer, so only the mean of many is a prediction. A state's shares are as our DFT code divides it among the atoms, and another division would give other shares.", "caution": "Some of these results are doubtful; see the notes after them.", "zero_of_the_shifts": "The blank only adds HfO₂ to HfO₂, which should shift nothing, yet its vacuum step lies 0.26 ± 0.05 V from that of the stack with no layer, for an unknown cause. So the zero of these shifts is unsure by about that much, and those from the blank were mostly more negative than the measured ones. This layer's mean shift is negative from the blank and positive from the stack with no layer, so the calculation doesn't show which way it moves a threshold.", "threshold_shift_of_all_cells_V": {"mean": -0.224, "standard_error": 0.069, "cells": 126, "mean_from_the_stack_with_no_layer": 0.037}, "r2SCAN": {"vacuum_step_hafnia_less_silica_eV": -0.724, "slab_gap_eV": 3.826, "highest_filled_state_shares": {"O": 0.93, "Si": 0.0, "Hf": 0.06, "Zr": 0.0, "Pm": 0.0}, "lowest_empty_state_shares": {"O": 0.38, "Si": 0.01, "Hf": 0.36, "Zr": 0.25, "Pm": 0.01}, "threshold_shift_V": -0.795, "largest_force_left_eV_per_angstrom": 0.088, "dopants": {"Pm": {"effective_coordination_number": 4.53, "oxygen_bond_angstrom": 2.31, "share_of_its_oxygens_on_Si": 0.33, "share_of_its_oxygens_on_Hf": 0.22}, "Zr": {"effective_coordination_number": 5.21, "oxygen_bond_angstrom": 2.082, "share_of_its_oxygens_on_Si": 0.29, "share_of_its_oxygens_on_Hf": 0.65}}, "Si_O_Si_bridges": 42, "oxygens_on_one_Si": 13, "O_O_bonds": 0}, "structure_from_the_learned_potentials": {"cell_angstrom": [10.5, 10.5, 30.0], "elements": "O Si O Si O O O Si O O Si Si O O Si Si O Si O Si O O O O O O Si O O Si Si O Si O O O O O O O O O Si O Si Si Si Si O O O O O O O O Si Si O O O O Si Si O O Si O O O O Si O O Hf O Hf O O O O O O O Hf Hf O Hf O O O O O O O O O O O Hf O Hf O O O Hf Hf O Hf O Hf O O O O Hf O O O O O Hf Hf Hf O Hf O Hf O O O O O Hf Hf O Hf Hf Hf O Hf O Hf O O O O Zr Pm O O Zr O O Zr O O O Zr Zr O O O O O Pm Zr", "tags": "10011010111001110001011000111001110010000001100101111000100010110011111012112111111111122212211122222221211122212221212122211111222121122221112211111111111111111111111", "positions_angstrom": [[7.898, 7.494, 14.455], [8.084, 5.656, 6.916], [2.458, 1.23, 8.112], [0.61, 1.327, 12.351], [4.238, 6.336, 10.258], [4.621, 7.228, 5.821], [2.465, 2.956, 10.205], [8.967, 0.831, 7.5], [0.831, 0.841, 16.061], [6.522, 8.755, 11.228], [3.261, 2.047, 11.288], [7.81, 8.662, 7.117], [7.625, 8.585, 8.75], [8.245, 6.913, 10.761], [3.595, 7.369, 11.351], [7.86, 8.439, 10.337], [8.011, 5.58, 8.544], [2.859, 3.557, 6.083], [8.404, 7.239, 6.589], [10.488, 4.95, 17.053], [5.014, 1.647, 7.558], [9.834, 6.064, 16.057], [10.04, 2.521, 12.225], [6.356, 9.006, 6.485], [0.539, 3.223, 8.28], [4.599, 8.04, 8.284], [6.059, 2.188, 11.473], [9.152, 4.482, 10.717], [4.046, 8.9, 11.101], [5.016, 5.669, 6.235], [3.93, 6.607, 8.71], [5.993, 0.584, 11.787], [1.265, 7.381, 9.568], [4.25, 6.911, 12.734], [9.648, 1.973, 6.551], [4.716, 5.544, 7.813], [0.697, 0.495, 10.984], [10.43, 6.488, 9.268], [6.643, 5.344, 6.151], [5.637, 10.237, 9.074], [2.336, 6.854, 8.468], [2.965, 3.714, 7.694], [6.07, 1.26, 8.705], [7.368, 2.908, 12.055], [5.139, 10.047, 10.702], [10.417, 3.417, 6.762], [4.815, 8.59, 6.755], [10.271, 0.056, 15.066], [9.85, 0.458, 8.794], [9.154, 9.352, 10.731], [6.259, 10.313, 19.152], [2.199, 1.834, 12.549], [1.971, 7.23, 11.062], [3.967, 4.629, 5.488], [7.546, 1.38, 8.058], [0.984, 8.976, 9.36], [6.358, 2.295, 16.872], [3.644, 0.997, 6.97], [3.87, 9.921, 6.54], [9.304, 4.615, 6.531], [4.584, 2.782, 12.049], [1.226, 3.705, 5.779], [9.004, 5.824, 9.812], [8.856, 3.64, 12.091], [8.76, 9.914, 6.712], [3.258, 1.998, 5.723], [10.414, 10.037, 9.958], [3.836, 0.721, 10.641], [6.028, 2.372, 9.876], [6.071, 5.715, 14.14], [0.293, 0.309, 13.548], [2.073, 2.758, 8.646], [6.361, 4.698, 18.917], [3.15, 9.099, 22.69], [9.485, 1.697, 17.176], [8.573, 7.895, 20.892], [1.398, 7.984, 22.976], [3.314, 6.569, 19.158], [4.993, 2.014, 20.733], [1.07, 5.243, 20.741], [1.69, 10.472, 20.097], [8.421, 2.633, 20.876], [5.378, 9.18, 14.244], [3.473, 2.879, 15.37], [5.804, 6.168, 17.765], [3.152, 5.293, 20.656], [5.884, 0.904, 16.104], [10.149, 0.071, 24.079], [8.398, 4.169, 24.505], [4.896, 4.168, 24.512], [8.896, 0.814, 15.453], [8.4, 1.363, 24.454], [1.401, 9.423, 24.503], [4.616, 8.129, 20.934], [4.245, 5.248, 16.77], [8.727, 5.301, 20.706], [10.148, 9.099, 22.689], [8.397, 9.421, 24.505], [4.898, 6.612, 24.455], [3.15, 5.319, 24.081], [10.146, 1.322, 22.494], [3.15, 0.068, 24.081], [1.395, 6.613, 24.448], [8.459, 0.041, 20.368], [1.394, 1.364, 24.451], [10.355, 0.809, 20.277], [10.152, 6.842, 20.166], [1.641, 4.947, 17.031], [6.649, 0.069, 24.081], [3.151, 3.849, 22.69], [8.397, 2.733, 22.979], [1.291, 7.907, 20.819], [6.644, 3.85, 22.691], [3.15, 1.322, 22.499], [4.899, 9.42, 24.508], [3.084, 1.67, 20.096], [6.643, 6.573, 22.499], [3.747, 10.222, 18.881], [6.646, 9.1, 22.689], [1.253, 2.434, 20.907], [10.148, 6.571, 22.495], [8.397, 7.984, 22.978], [6.647, 5.318, 24.083], [3.024, 8.552, 19.94], [3.163, 3.663, 19.494], [7.808, 8.878, 19.264], [7.293, 8.967, 17.212], [1.801, 10.387, 17.649], [1.401, 4.171, 24.504], [3.15, 6.572, 22.497], [4.902, 1.363, 24.457], [10.154, 2.399, 18.997], [8.4, 6.61, 24.449], [8.785, 7.859, 16.308], [6.731, 5.655, 20.604], [10.15, 3.847, 22.69], [4.898, 7.982, 22.98], [1.4, 2.733, 22.977], [10.149, 5.319, 24.078], [4.65, 7.874, 17.226], [6.863, 1.436, 20.219], [6.536, 7.259, 19.355], [4.898, 2.732, 22.981], [6.647, 1.324, 22.497], [1.902, 8.397, 18.002], [5.053, 2.623, 17.758], [10.206, 9.009, 15.493], [3.261, 3.408, 17.309], [3.864, 5.042, 14.242], [7.381, 6.226, 16.67], [9.382, 7.83, 18.438], [10.129, 3.898, 20.312], [6.859, 3.438, 15.822], [2.336, 1.774, 18.145], [7.767, 5.094, 15.003], [9.865, 3.55, 16.527], [4.984, 4.979, 21.222], [3.408, 10.205, 16.296], [5.244, 9.808, 17.378], [6.209, 7.763, 13.371], [10.134, 5.234, 18.622], [7.559, 1.926, 17.97], [2.679, 6.71, 15.062], [10.252, 0.07, 18.283], [8.834, 4.559, 13.394], [4.112, 0.744, 14.486], [2.776, 6.861, 16.953]]}, "structure_after_r2SCAN": {"cell_angstrom": [10.5, 10.5, 30.0], "elements": "O Si O Si O O O Si O O Si Si O O Si Si O Si O Si O O O O O O Si O O Si Si O Si O O O O O O O O O Si O Si Si Si Si O O O O O O O O Si Si O O O O Si Si O O Si O O O O Si O O Hf O Hf O O O O O O O Hf Hf O Hf O O O O O O O O O O O Hf O Hf O O O Hf Hf O Hf O Hf O O O O Hf O O O O O Hf Hf Hf O Hf O Hf O O O O O Hf Hf O Hf Hf Hf O Hf O Hf O O O O Zr Pm O O Zr O O Zr O O O Zr Zr O O O O O Pm Zr", "tags": "10011010111001110001011000111001110010000001100101111000100010110011111012112111111111122212211122222221211122212221212122211111222121122221112211111111111111111111111", "positions_angstrom": [[7.829, 7.768, 14.385], [8.084, 5.656, 6.916], [2.458, 1.23, 8.112], [0.597, 1.388, 12.3], [4.235, 6.332, 10.255], [4.621, 7.228, 5.821], [2.478, 2.965, 10.201], [8.967, 0.831, 7.5], [0.605, 1.209, 15.894], [6.52, 8.786, 11.214], [3.272, 2.052, 11.28], [7.81, 8.662, 7.117], [7.625, 8.585, 8.75], [8.252, 6.936, 10.751], [3.581, 7.374, 11.336], [7.866, 8.458, 10.339], [8.011, 5.58, 8.544], [2.859, 3.557, 6.083], [8.404, 7.239, 6.589], [10.299, 5.206, 16.922], [5.014, 1.647, 7.558], [9.749, 6.363, 15.919], [10.09, 2.636, 12.209], [6.356, 9.006, 6.485], [0.539, 3.223, 8.28], [4.599, 8.04, 8.284], [6.076, 2.2, 11.455], [9.139, 4.498, 10.691], [4.05, 8.894, 11.059], [5.016, 5.669, 6.235], [3.93, 6.607, 8.71], [6.011, 0.599, 11.75], [1.262, 7.381, 9.565], [4.229, 6.942, 12.718], [9.648, 1.973, 6.551], [4.716, 5.544, 7.813], [0.698, 0.558, 10.934], [10.43, 6.488, 9.268], [6.643, 5.344, 6.151], [5.637, 10.237, 9.074], [2.336, 6.854, 8.468], [2.965, 3.714, 7.694], [6.07, 1.26, 8.705], [7.394, 2.905, 12.027], [5.142, 10.051, 10.695], [10.417, 3.417, 6.762], [4.815, 8.59, 6.755], [10.095, 0.292, 14.962], [9.85, 0.458, 8.794], [9.157, 9.374, 10.734], [5.979, 10.538, 18.974], [2.207, 1.821, 12.536], [1.961, 7.231, 11.052], [3.967, 4.629, 5.488], [7.546, 1.38, 8.058], [0.984, 8.976, 9.36], [6.141, 2.499, 16.739], [3.644, 0.997, 6.97], [3.87, 9.921, 6.54], [9.304, 4.615, 6.531], [4.593, 2.776, 12.045], [1.226, 3.705, 5.779], [8.999, 5.844, 9.809], [8.85, 3.695, 12.081], [8.76, 9.914, 6.712], [3.258, 1.998, 5.723], [10.421, 10.045, 9.956], [3.832, 0.717, 10.645], [6.019, 2.392, 9.858], [6.053, 5.93, 14.194], [0.162, 0.368, 13.448], [2.073, 2.758, 8.646], [6.105, 4.914, 18.757], [2.848, 9.362, 22.513], [9.263, 1.97, 16.999], [8.299, 8.169, 20.739], [1.096, 8.248, 22.799], [3.003, 6.812, 19.018], [4.708, 2.245, 20.562], [0.777, 5.476, 20.614], [1.438, 10.71, 19.951], [8.096, 2.91, 20.687], [5.221, 9.377, 14.185], [3.392, 3.105, 15.226], [5.675, 6.408, 17.597], [2.844, 5.532, 20.494], [5.695, 1.121, 15.937], [9.847, 0.335, 23.902], [8.095, 4.432, 24.328], [4.594, 4.432, 24.335], [8.688, 1.016, 15.284], [8.098, 1.626, 24.277], [1.098, 9.686, 24.326], [4.338, 8.42, 20.753], [4.069, 5.448, 16.684], [8.445, 5.56, 20.543], [9.846, 9.362, 22.512], [8.095, 9.684, 24.328], [4.596, 6.875, 24.278], [2.848, 5.582, 23.904], [9.843, 1.585, 22.317], [2.848, 0.331, 23.904], [1.093, 6.876, 24.271], [8.196, 0.314, 20.164], [1.092, 1.628, 24.274], [10.103, 1.053, 20.088], [9.876, 7.097, 20.039], [1.434, 5.1, 16.894], [6.346, 0.333, 23.904], [2.849, 4.112, 22.513], [8.095, 2.996, 22.802], [1.004, 8.163, 20.65], [6.342, 4.113, 22.514], [2.848, 1.585, 22.322], [4.597, 9.683, 24.331], [2.807, 1.912, 19.945], [6.341, 6.836, 22.322], [3.474, 10.438, 18.66], [6.344, 9.364, 22.512], [0.949, 2.679, 20.724], [9.846, 6.834, 22.318], [8.095, 8.248, 22.802], [6.345, 5.581, 23.906], [2.744, 8.808, 19.765], [2.901, 3.892, 19.342], [7.519, 9.116, 19.129], [7.04, 9.151, 17.066], [1.578, 10.622, 17.424], [1.099, 4.434, 24.328], [2.848, 6.835, 22.32], [4.6, 1.626, 24.28], [9.871, 2.672, 18.814], [8.098, 6.873, 24.272], [8.646, 8.129, 16.239], [6.433, 5.834, 20.47], [9.847, 4.11, 22.512], [4.596, 8.245, 22.803], [1.098, 2.996, 22.8], [9.847, 5.582, 23.901], [4.436, 8.069, 17.071], [6.578, 1.682, 20.024], [6.277, 7.456, 19.232], [4.595, 2.995, 22.804], [6.345, 1.587, 22.32], [1.67, 8.631, 17.788], [4.844, 2.768, 17.661], [10.133, 9.289, 15.529], [3.069, 3.602, 17.171], [3.903, 5.228, 14.3], [7.341, 6.418, 16.628], [9.147, 8.118, 18.327], [9.831, 4.149, 20.15], [6.659, 3.655, 15.722], [2.089, 2.006, 17.984], [7.781, 5.238, 15.009], [9.508, 3.896, 16.348], [4.671, 5.212, 21.071], [3.182, 10.448, 16.085], [4.998, 10.011, 17.2], [6.122, 7.946, 13.372], [9.91, 5.503, 18.474], [7.348, 2.118, 17.813], [2.556, 6.844, 14.935], [10.036, 0.355, 18.093], [8.767, 4.651, 13.352], [4.023, 0.965, 14.368], [2.567, 7.063, 16.813]]}, "notes_on_the_results": {"known_limit": "Where our DFT code holds a lanthanide's 4f shell in the core, it uses pslibrary's PAW files with an added f projector. That projector was set by agreement with VASP, so a repeat in VASP isn't wholly independent. "}, "run_times": ["melt and quench of 2 cells with the learned potential PET-MAD, 64 runs (167 atoms): 2,367 to 5,759 s each on 4 vCPUs (AMD EPYC, Intel Xeon).", "r²SCAN relaxation in our DFT code, 127 runs (167 atoms): 127 to 958 s each on 16 vCPUs (AMD EPYC, Intel Xeon).", "HSE06 single point in our DFT code, 4 runs (167 atoms): 510 to 1,216 s each on 16 vCPUs (AMD EPYC, Intel Xeon)."]}